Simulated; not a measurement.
{"material": "amorphous Nb₅₀Ti₅₀ oxide", "family": "optical oxide films and glasses", "design": {"base": "Nb", "second": "Ti", "second_percent": 50, "third": null, "third_percent": 0, "fourth": null, "fourth_percent": 0}, "nominal_atomic_percent": {"Nb": 15.38, "O": 69.23, "Ti": 15.38}, "method": "One cell of this glass, which learned potentials quenched from the melt and DFT then relaxed. One cell's values scatter about the glass's. Springs kept the hot anions from pairing. So fast a quench leaves more disorder than a real glass has, and the composition may really crystallise or unmix. VASP then calculated the cells in r²SCAN+rVV10 at one k-point, without spin. A cell counts as relaxed if no force is over 0.15 eV/Å. A learned potential proposes how the ions follow a strain or a field, and directions in which it slides are pinned. That can leave one cell's modulus a fifth too high. The moduli are Voigt's averages, an upper bound. Neighbours are counted within 1.32 times the cation's usual distance to its three nearest anions, and their means are over the cations. The mean bond length averages each kind of bond's median. The formation energy is from the elements' crystals and molecules, whose runs had their own cutoff and k-meshes, with no correction. The electrons' responses are plain r²SCAN's. The spectrum is of independent electrons on a finer mesh, with the empty bands raised by HSE06's shift. Tauc's line is fitted where α is 30,000 to 200,000 per cm, and no gap is given where it ends well below the cells' lowest transitions. The index is at 633 nm, from ε∞ in a finite field, with that spectrum's dispersion.", "check_against_measurements": {"summary": "Against measurements on dense films and bulk glasses of oxides and oxynitrides, this method's mean error, and its root-mean-square error in a change, were: density 1% low and 5% (45 cases); Young's modulus 18% low and 21% (29 cases); index 1% high and 3% (34 cases); dielectric constant κ 3% low and 37% (76 cases); Tauc gap 13% low and 23% (31 cases, and 1 with no value). Over amorphous materials of all sorts, they were 1% high and 2% for 50 bond lengths, and 1% high and 13% for 53 coordination numbers. No formation energy or thermal conductivity was compared.", "properties": {"density": {"bar": "met", "least_change_taken_as_resolved": "12%"}, "Young's modulus": {"bar": "missed, with an error in a change of 21% (23% among films), against a bar of 11% and 64% for predicting no change", "least_change_taken_as_resolved": "26%"}, "refractive index": {"bar": "missed, with an error in a change of 4.1% among films, against a bar of 3.5% and 19% for predicting no change", "least_change_taken_as_resolved": "7%"}, "dielectric constant κ": {"bar": "missed, with an error in a change of 37% (45% among films), against a bar of 15% and 90% for predicting no change", "least_change_taken_as_resolved": "57%"}, "Tauc gap": {"bar": "missed, with an error in a change of 23%, against a bar of 9% and 39% for predicting no change", "least_change_taken_as_resolved": "26%"}, "mean bond length": {"bar": "missed, with an error in a change of 2.7% among films, against a bar of 2% and 22% for predicting no change", "least_change_taken_as_resolved": "4%"}, "mean coordination number": {"bar": "missed, with an error in a change of 13% (15% among films), against a bar of 10% and 69% for predicting no change", "least_change_taken_as_resolved": "17%"}}}, "atoms_in_the_cell": {"Nb": 16, "O": 72, "Ti": 16}, "density_g_per_cm3": 3.988, "youngs_modulus_gpa": 87.23, "mean_coordination": 5.469, "mean_bond_length_angstrom": 1.943, "formation_energy_ev_per_atom": -3.046, "static_dielectric_constant": 22.433, "refractive_index": 2.236, "tauc_gap_ev": 4.186, "bulk_modulus_gpa": 61.458, "shear_modulus_gpa": 34.521, "electronic_dielectric_constant": 4.724, "hse06_gap_between_levels_at_gamma_ev": 4.226, "failures": [], "structure_from_the_learned_potential": {"cubic_cell_side_angstrom": 11.171, "positions_angstrom": {"Nb": [[5.297, 10.015, 0.483], [7.971, 5.941, 3.986], [11.003, 1.192, 3.235], [2.148, 8.866, 0.946], [2.4, 0.358, 6.854], [0.248, 4.09, 1.195], [2.012, 0.961, 1.143], [3.576, 5.741, 0.512], [9.014, 10.281, 10.852], [0.196, 9.58, 5.527], [7.511, 5.794, 9.02], [9.302, 2.853, 5.239], [6.553, 4.911, 0.686], [6.836, 9.099, 8.091], [8.556, 2.592, 10.62], [3.284, 8.13, 8.895]], "O": [[5.1, 5.865, 1.771], [8.913, 1.063, 6.32], [5.269, 3.226, 4.77], [3.986, 6.355, 4.373], [3.548, 10.566, 1.561], [4.704, 4.242, 11.121], [4.169, 4.89, 6.68], [7.615, 2.248, 9.015], [3.81, 8.947, 10.814], [9.227, 5.057, 8.424], [3.541, 2.091, 1.197], [0.628, 7.811, 5.188], [11.128, 0.759, 1.464], [3.216, 10.4, 8.518], [0.819, 10.254, 7.27], [6.747, 2.927, 0.611], [9.817, 3.228, 0.77], [6.34, 4.862, 8.092], [0.351, 4.59, 10.192], [6.603, 7.431, 3.592], [7.557, 5.25, 2.148], [10.706, 5.701, 1.735], [1.294, 2.407, 11.165], [0.504, 3.11, 2.73], [1.903, 0.875, 3.025], [4.016, 8.921, 3.924], [9.622, 9.615, 6.031], [6.765, 5.488, 5.287], [0.011, 6.616, 7.581], [10.92, 10.627, 4.014], [4.548, 1.604, 9.684], [1.488, 1.126, 8.587], [7.05, 9.327, 6.226], [0.795, 7.664, 0.561], [5.134, 8.327, 8.248], [5.569, 8.758, 1.892], [8.729, 4.171, 4.039], [10.482, 4.301, 5.944], [0.054, 2.093, 5.217], [5.604, 2.343, 7.102], [9.239, 1.686, 3.656], [6.749, 0.783, 5.263], [1.516, 8.66, 9.345], [2.096, 10.548, 5.228], [7.802, 3.327, 6.354], [10.549, 10.698, 9.724], [4.349, 0.557, 3.933], [1.701, 10.649, 11.072], [8.802, 7.482, 2.308], [10.126, 2.335, 9.467], [1.564, 5.21, 5.503], [9.404, 6.605, 5.015], [1.049, 3.639, 7.839], [9.676, 6.858, 10.406], [1.646, 9.368, 2.594], [2.894, 7.449, 7.192], [6.646, 0.008, 7.839], [5.712, 10.203, 9.759], [2.473, 2.093, 6.145], [8.245, 9.534, 9.33], [8.052, 4.543, 10.563], [7.36, 9.609, 0.689], [5.683, 0.614, 0.809], [7.688, 7.4, 8.037], [6.486, 6.391, 10.589], [4.286, 0.274, 6.669], [3.263, 7.387, 1.655], [2.167, 4.824, 1.108], [7.975, 9.993, 3.639], [9.955, 9.243, 0.865], [3.267, 6.52, 9.957], [8.501, 0.847, 0.179]], "Ti": [[4.716, 7.43, 3.111], [10.169, 7.333, 0.928], [7.477, 8.744, 2.437], [5.837, 4.123, 6.256], [10.992, 6.199, 5.864], [1.045, 10.465, 9.239], [5.108, 1.485, 5.28], [8.055, 10.569, 5.351], [1.102, 3.441, 6.091], [5.009, 2.223, 0.174], [4.9, 0.251, 8.572], [7.378, 1.695, 7.293], [3.171, 6.102, 5.932], [10.618, 5.829, 9.168], [3.171, 10.45, 3.53], [0.664, 2.707, 9.408]]}}, "structure_relaxed_by_dft": {"cubic_cell_side_angstrom": 11.233, "positions_angstrom": {"Nb": [[5.311, 10.078, 0.505], [8.014, 5.971, 3.993], [11.06, 1.189, 3.259], [2.172, 8.91, 0.981], [2.404, 0.392, 6.909], [0.264, 4.108, 1.171], [1.997, 0.959, 1.138], [3.596, 5.778, 0.507], [9.052, 10.348, 10.934], [0.226, 9.64, 5.577], [7.545, 5.815, 9.087], [9.358, 2.876, 5.241], [6.573, 4.913, 0.707], [6.882, 9.193, 8.147], [8.6, 2.607, 10.674], [3.304, 8.223, 8.949]], "O": [[5.117, 5.903, 1.776], [8.987, 1.046, 6.387], [5.362, 3.21, 4.767], [4.009, 6.432, 4.421], [3.565, 10.621, 1.59], [4.726, 4.251, 11.221], [4.18, 4.858, 6.669], [7.687, 2.252, 9.052], [3.823, 9.028, 10.891], [9.265, 5.084, 8.501], [3.528, 2.087, 1.137], [0.641, 7.861, 5.263], [11.186, 0.745, 1.483], [3.225, 10.432, 8.572], [0.813, 10.359, 7.316], [6.772, 2.93, 0.603], [9.88, 3.269, 0.715], [6.392, 4.893, 8.11], [0.344, 4.601, 10.229], [6.636, 7.456, 3.592], [7.579, 5.232, 2.181], [10.793, 5.743, 1.714], [1.253, 2.413, 11.232], [0.496, 3.114, 2.697], [1.916, 0.882, 3.025], [4.038, 8.981, 3.869], [9.708, 9.663, 6.068], [6.825, 5.486, 5.294], [11.224, 6.63, 7.641], [10.999, 10.702, 4.065], [4.585, 1.615, 9.719], [1.507, 1.123, 8.666], [7.164, 9.406, 6.29], [0.784, 7.768, 0.531], [5.137, 8.508, 8.252], [5.608, 8.779, 1.877], [8.829, 4.203, 4.059], [10.538, 4.331, 5.984], [0.049, 2.137, 5.19], [5.678, 2.382, 7.101], [9.287, 1.666, 3.688], [6.839, 0.767, 5.293], [1.524, 8.717, 9.365], [2.115, 10.599, 5.282], [7.864, 3.319, 6.368], [10.612, 10.754, 9.819], [4.356, 0.542, 4.026], [1.722, 10.71, 11.135], [8.831, 7.492, 2.294], [10.186, 2.339, 9.511], [1.561, 5.253, 5.561], [9.472, 6.62, 5.013], [1.035, 3.647, 7.874], [9.723, 6.895, 10.469], [1.644, 9.429, 2.615], [2.94, 7.418, 7.291], [6.632, 0.038, 7.876], [5.768, 10.275, 9.85], [2.417, 2.101, 6.19], [8.287, 9.668, 9.376], [8.058, 4.542, 10.624], [7.389, 9.684, 0.706], [5.694, 0.625, 0.814], [7.689, 7.465, 8.182], [6.512, 6.393, 10.671], [4.29, 0.352, 6.749], [3.262, 7.408, 1.666], [2.164, 4.85, 1.057], [8.03, 10.001, 3.655], [9.974, 9.282, 0.876], [3.329, 6.612, 10.047], [8.563, 0.86, 0.186]], "Ti": [[4.749, 7.458, 3.11], [10.228, 7.363, 0.933], [7.523, 8.778, 2.423], [5.877, 4.127, 6.279], [11.052, 6.243, 5.909], [1.034, 10.535, 9.304], [5.203, 1.485, 5.317], [8.162, 10.617, 5.365], [1.077, 3.482, 6.122], [5.026, 2.227, 0.161], [4.911, 0.22, 8.647], [7.467, 1.694, 7.326], [3.194, 6.115, 5.974], [10.664, 5.862, 9.237], [3.171, 10.519, 3.57], [0.654, 2.725, 9.456]]}}, "run_times": ["melt and quench on the learned potential PET-MAD-S 1.6 (with VASP's single points, to correct its pressure), 6 runs (104 atoms): 4,145 to 6,263 s each on 4 vCPUs (AMD EPYC, Intel Xeon).", "r²SCAN+rVV10 relaxation in VASP, 6 runs (104 atoms): 454 to 1,644 s each on 16 vCPUs (AMD EPYC, Intel Xeon).", "r²SCAN response to a field in VASP, 4 runs (104 atoms): 1,837 to 4,402 s each on 16 vCPUs (AMD EPYC, Intel Xeon).", "r²SCAN response to a field in VASP (again, by damped steps, as the Born charges had missed their sum rule) (104 atoms): 4,666 s on 16 vCPUs (AMD EPYC).", "r²SCAN+rVV10 force constants in VASP, 4 runs (104 atoms): 670 to 1,038 s each on 16 vCPUs (AMD EPYC, Intel Xeon).", "r²SCAN+rVV10 elastic constants in VASP, 6 runs (104 atoms): 879 to 4,014 s each on 16 vCPUs (AMD EPYC, Intel Xeon).", "HSE06 levels in VASP, 4 runs (104 atoms): 205 to 499 s each on 16 vCPUs (AMD EPYC, Intel Xeon).", "r²SCAN optical spectrum in VASP, 4 runs (104 atoms): 530 to 1,083 s each on 16 vCPUs (AMD EPYC, Intel Xeon)."]}